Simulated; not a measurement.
{"formula": "MgIr5", "space_group": "R32", "property": "electric field gradients and quadrupole couplings", "method": {"name": "r²SCAN", "program": "dft", "known_error": "These runs use's own PAW data, which differ from the ground state's."}, "notes": ["The gradients are for atoms at rest. Vzz is the tensor's principal value of largest size. A coupling is the size of eQVzz/h, for the isotope's tabulated quadrupole moment Q (Stone, IAEA, INDC(NDS)-0833, 2021). A site's number counts its element's sites in the structure's order.", "Spin–orbit coupling is left out, which can move the gradients at and beside Ir. In our tests it moved some heavy elements' by next to nothing, and Bi's in Bi₂Se₃ by over half."], "caution": "Some of these results are doubtful; see the notes after them.", "values": {"sites": {"Mg": {"Vzz_1e21_V_per_m2": -0.41, "asymmetry": 0.0, "isotope": "25Mg", "quadrupole_coupling_size_MHz": 2.0, "highest_NQR_line_MHz": 0.599}, "Ir1": {"Vzz_1e21_V_per_m2": -0.71, "asymmetry": 0.0, "Vzz_axis": "along c", "isotope": "191Ir", "quadrupole_coupling_size_MHz": 13.9, "highest_NQR_line_MHz": 6.96}, "Ir2": {"Vzz_1e21_V_per_m2": -3.67, "asymmetry": 0.95, "Vzz_axis": "at 34° to its shortest bond (to Ir)", "isotope": "191Ir", "quadrupole_coupling_size_MHz": 72.4, "highest_NQR_line_MHz": 41.2}}}, "structure": {"cell": {"a": 4.76, "c": 13.159}, "sites": [["Mg", "3a", 0, 0, 0], ["Ir", "6c", 0, 0, 0.329], ["Ir", "9e", 0.3314, 0, 0.5]], "relaxed_in": "r²SCAN", "starting_structure": "a calculated one from the Alexandria database"}, "ground_state": {"method": "r²SCAN", "program": "dft", "energy_above_hull_meV_per_atom": 95, "magnetic_order": "none"}, "notes_on_the_results": {"notes": ["By Löwdin's projections in the DFT code, Ir1's d orbitals hold 7.99 electrons, and dxy + dx²−y² − (dxz + dyz)/2 − dz² is +0.24, with z along the axis of Vzz; Ir2's d orbitals hold 7.97 electrons, and dxy + dx²−y² − (dxz + dyz)/2 − dz² is +0.15, with z along the axis of Vzz. These counts move charge from anions to cations, so they compare only between sites with like neighbours, and to about 0.03 electron. A positive imbalance makes Vzz more positive, but uneven p orbitals, which aren't counted, often outweigh it.", "The gradient at Ir1 and Ir2 is less sure than the known error says.", "At Mg, a coarser mesh of k-points may change the gradient by up to a quarter, or by 0.04 × 10²¹ V/m² where it is small.", "Where the asymmetry is near 1, Vzz's sign and axis say little."]}, "run_times": {"this_property": ["r²SCAN single point with electric field gradients (6 atoms, 17×17×17 k-mesh): 35 s on 4 vCPUs (AMD EPYC).", "r²SCAN single point with electric field gradients on a coarser k-mesh as a check (6 atoms, 2,646 k-points): 40 s on 4 vCPUs (Intel Xeon).", "r²SCAN single point (6 atoms, 11×11×11 k-mesh): 39 s on 4 vCPUs (Intel Xeon).", "Together these used 7.6 vCPU-minutes."]}}